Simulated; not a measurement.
{"formula": "CuCl", "space_group": "F-43m", "property": "the optical frequencies, with the atoms that move in each", "method": {"name": "lattice dynamics at Γ, starting from the crystal as relaxed in r²SCANh", "program": "our DFT code", "run_in": "r²SCANh", "as_run": ["Our DFT code calculated the vibrations at Γ by perturbation theory in r²SCANh, for the relaxed crystal."], "in_general": "The harmonic frequencies at the zone centre of the primitive cell are calculated in the ground state's own method and magnetic order, for a metal or an insulator. They leave out the longitudinal shift, anharmonicity and the rest of the zone, so they can't show that a crystal is stable. Against 15 or more crystals' measurements, r²SCAN's and HSE06's highest frequency was typically 2 or 3% off, more if soft. Our DFT code gives the force constants, or VASP the forces on displaced atoms, from which our own scripts take them. The scripts impose the crystal's symmetry and the acoustic sum rule, and find the modes."}, "notes": ["Our DFT code calculated the vibrations at Γ by perturbation theory in r²SCANh, for the relaxed crystal."], "structure": {"cell": {"a": 5.375}, "sites": [["Cu", "4a", 0, 0, 0], ["Cl", "4c", 0.25, 0.25, 0.25]], "relaxed_in": "r²SCANh", "starting_structure": "a measured one from the Crystallography Open Database"}, "values": {"lowest_optical_vibration_at_Γ_in_cm⁻¹": 158, "highest_vibration_at_Γ_without_the_longitudinal_shift_in_cm⁻¹": 158}, "notes_on_the_results": {"notes": ["Optical vibrations at Γ in cm⁻¹: 158 (×3). Its kinetic energy is 64% Cl and 36% Cu. In a polar crystal these are the transverse frequencies.", "Each element's frequency in cm⁻¹, if one of its atoms moved in every primitive cell, all in step, with the other atoms held, as a root mean square over sites and directions: Cu 95 and Cl 127. That leaves out the forces between an atom and its own copies, the nearest 3.8 Å away, so an atom that moved alone could be far faster. The root mean square of all the frequencies at Γ, with the three acoustic ones as zero, is 112 cm⁻¹."]}, "run_times": {"this_calculation": ["Our DFT code, r²SCANh DFPT Γ-point phonons with their ground state (2 atoms, 8×8×8 k-mesh): 41 s on 16 vCPUs (Intel Xeon)."]}}